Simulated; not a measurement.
{"formula": "Sc2Se2S", "space_group": "C2/m", "property": "point defect", "of": {"defect": "interstitial Sc"}, "method": {"name": "HSE06 supercell at one k-point, with the atoms held where r²SCAN left them after a search in PBEsol, and corrected for its size", "program": "VASP 6.6.1, with our DFT code for the band gap and the permittivities, and pydefect 0.10.1 for the correction"}, "notes": ["Charges from +3 to −3 were calculated, in a supercell of 50 atoms whose images lie 10.5 Å apart. There, at one mean-value k-point, away from Γ, VASP relaxed 17 defect structures with PBEsol, and then, with r²SCAN, the best at each charge that the defect held. A relaxation stops, often at its first step in the second functional, once it is predicted to gain under 4 meV more in the first or 8 meV in the second, and that gain is counted. One that runs out of steps may have up to 50 meV left. The size correction (after Kumagai and Oba) uses a static permittivity of 21 to 25 by axis.", "VASP then ran HSE06 on four of the defect's structures and on the perfect cell, with the atoms held. Those are the states that were stable in r²SCAN or might become so, with any other spin that lay lowest in PBEsol but that neither of the two could hold, and the hybrid hasn't tested any other charge. The valence-band top is the perfect cell's highest level, moved by r²SCAN's step from its k-point to the true top, and the gap of 1.5 eV is HSE06's by our DFT code.", "Where Sc has a partly filled d or f shell, its levels are less sure, since its structures and spins come from semilocal functionals, and a hybrid too can misplace such a shell.", "Each charge's spin was chosen at a k-point that splits degenerate levels, and in PBEsol unless another came close there, so a higher one may be the true one. Only its likeliest places were calculated, so a lower one may have been missed. Only the nearest neighbours are listed, so longer bonds may be left out."], "caution": "Some of these results are doubtful; see the notes after them.", "structure": {"cell": {"a": 6.524, "b": 11.458, "c": 6.487, "beta": 107.19}, "sites": [["Sc", "2a", 0, 0, 0], ["Sc", "2d", 0, 0.5, 0.5], ["Sc", "4g", 0, 0.3376, 0], ["Se", "8j", 0.2422, 0.164, 0.252], ["S", "4i", 0.2746, 0, 0.7685]], "relaxed_in": "r²SCAN", "starting_structure": "a calculated one, made by putting other elements into a structure from the Materials Project or the Crystallography Open Database and relaxing it with the learned potential PET-OMat"}, "values": {"host_band_gap_eV": 1.53, "stable_charges": null, "transition_levels": [{"charges": "+3/+2", "above_valence_band_eV": null, "below_conduction_band_eV": null}, {"charges": "+2/+1", "above_valence_band_eV": null, "below_conduction_band_eV": null}, {"charges": "+1/0", "above_valence_band_eV": null, "below_conduction_band_eV": null}]}, "ground_state": {"method": "r²SCAN", "program": "our DFT code", "energy_above_hull_meV_per_atom": 8, "magnetic_order": "none"}, "notes_on_the_results": {"notes": ["A carrier that is widely spread in r²SCAN isn't shown to be localised in the hybrid. In so small a cell its exchange with itself and the size correction then make its level too deep, so that isn't settled.", "As the Fermi level rises through the gap, the defect's charge seems to go from +3 to +2, then +1, then 0. (+3/+2) isn't settled, and came out 1.30 eV above the valence-band top and 0.23 eV below the conduction-band bottom. (+2/+1) isn't settled: at a charge of +1, a further electron may well be held like the one before it, but this method can't show by how much. (+1/0) isn't settled: at a charge of +1, a further electron may well be held like the one before it, but this method can't show by how much. It isn't known whether the defect can turn negative.", "Counting from the valence-band top, the study from r²SCAN's energies, in the same gap, has (+3/+2) at 1.40 eV; (+2/+1) not settled; (+1/0) not settled. Not all of that study's levels are settled.", "At a charge of +3, it has 4 Se at 2.60 to 2.77 Å and 2 S at 2.60 Å. At a charge of +2, with one unpaired electron and 51% of the atoms' spin on four Sc, it has 4 Se at 2.60 to 2.79 Å and 2 S at 2.62 Å.", "In HSE06 some of the charge is in a band at a charge of +1 and −1, so those are left out.", "These further numbers aren't settled. A state at a charge of +1 isn't counted, since some of the charge is in a band. If it is counted, then by HSE06's own states, at +3, +2, +1 and −1, (+2/+1) lies 0.04 eV below the conduction-band bottom. The energy of so spread an electron depends on the cell. At its one k-point, the perfect crystal's lowest empty level lies 0.39 eV above the conduction-band bottom, and the electron gains up to 0.11 eV by exchange with itself.", "The remaining notes are on the crystal's structure and ground state.", "At its size, the gap in r²SCAN is typically 20 to 40% too narrow, by our tests, and can be under half the real one."], "on_the_method": {"known_error": "This sort of defect wasn't checked systematically, but donors' levels deeper than 0.1 eV were 0.3 eV from measured ones on average, and anion vacancies' 0.5 eV."}}, "run_times": {"this_property": ["Our DFT code, r²SCAN single point (10 atoms, 36 k-points): 5 s on 4 vCPUs (AMD EPYC 9R45).", "Our DFT code, HSE06 single point with band energies (10 atoms, 80 k-points, bands at 2 k-points): 2.6 min on 16 vCPUs (Intel Xeon).", "Our DFT code, r²SCAN single point with band energies (10 atoms, 100 k-points, bands at 4 k-points): 13 s on 4 vCPUs (Intel Xeon 6975P-C).", "Our DFT code, r²SCAN DFPT Γ-point phonons, permittivity and Born charges with their ground state (10 atoms, 80 k-points, further k-points of its own for the field's response): 3.5 min on 4 vCPUs (Intel Xeon Gold 6455B).", "pydefect, finite-size charge corrections, 25 runs: 2 to 5 s each on 4 vCPUs, summing to 82 s.", "Its runs, timed or not, include those on the perfect crystal, and the semilocal search for the defect's structures."]}}